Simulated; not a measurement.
{"formula": "Y2Ni", "space_group": "C2/m", "property": "electric field gradients and quadrupole couplings", "method": {"name": "r²SCAN", "program": "our DFT code", "known_error": "In our tests on 74 crystals, none a known magnet or with a U, 83 quadrupole couplings lay typically 10% from the measured ones, but small ones can be far off, and in four salts with nearly degenerate d orbitals Fe's Mössbauer splittings were mostly 1.6 to 3 times too large."}, "notes": ["The gradients are for atoms at rest. Vzz is the tensor's principal value of largest size. A coupling is the size of eQVzz/h, for the isotope's tabulated quadrupole moment Q (Stone, IAEA, INDC(NDS)-0833, 2021). A site's number counts its element's sites in the structure's order.", "The gradient at Ni is less sure than the known error says. In our repeats of gradients over 0.3 × 10²¹ V/m² that passed our other checks, our DFT code's and VASP's sizes differed by over a quarter at 17 of 48 sites of Ni and 12 of 44 of Ir, against 4% of all others.", "The gradients are those of the magnetic state, whose order, uneven filling of the orbitals or slight distortion can give a site a gradient or an asymmetry that the structure's symmetry forbids. Where it makes a site's atoms differ, the largest is given. An NQR line leaves out the hyperfine field of that order, which would split it."], "caution": "Some of these results are doubtful; see the notes after them.", "structure": {"cell": {"a": 12.469, "b": 3.65, "c": 7.994, "beta": 125.99}, "sites": [["Y", "4i", 0.0872, 0, 0.3921], ["Y", "4i", 0.3331, 0, 0.926], ["Ni", "4i", 0.3782, 0, 0.3152]], "relaxed_in": "r²SCAN", "starting_structure": "a calculated one from the Alexandria database"}, "values": {"sites": {"Y1": {"Vzz_1e21_V_per_m2": 2.72, "asymmetry": 0.47}, "Y2": {"Vzz_1e21_V_per_m2": 2.35, "asymmetry": 0.78}, "Ni": {"Vzz_1e21_V_per_m2": -3.98, "asymmetry": 0.27, "Vzz_axis": "at 31° to its shortest bond (to Ni)", "isotope": "61Ni", "quadrupole_coupling_size_MHz": 15.6, "highest_NQR_line_MHz": 7.89}}}, "ground_state": {"method": "r²SCAN", "program": "our DFT code", "energy_above_hull_meV_per_atom": 6, "magnetic_order": "ferromagnetic", "kind_of_order_is_decided_in_this_method": false}, "notes_on_the_results": {"notes": ["By Löwdin's projections, Ni's d orbitals hold 8.89 electrons, and dxy + dx²−y² − (dxz + dyz)/2 − dz² is +0.04, with z along the axis of Vzz. These counts move charge from anions to cations, so they compare only between sites with like neighbours, and to about 0.03 electron. A positive imbalance makes Vzz more positive, but uneven p orbitals, which aren't counted, often outweigh it.", "At Y1 and Y2, a coarser mesh of k-points may change the gradient by up to a quarter, or by 0.04 × 10²¹ V/m² where it is small.", "The remaining notes are on the crystal's structure and ground state.", "Only estimates put some other structures of this formula higher, so one may still be lower. They rest partly on a stored DFT result in our DFT code's r²SCAN, and partly on a structure that a learned potential relaxed, and DFT didn't.", "The magnetic order is undecided, since a rougher run with opposed spins, which are slight within the atomic spheres, ended near or below parallel spins and wasn't followed up. DFT often gives a metal weak moments that the real one lacks, so this one's may not be real."]}, "run_times": {"this_property": ["Our DFT code, r²SCAN single point with electric field gradients, 2 runs (6 atoms, spin-polarised): 68 s (1,344 k-points) and 98 s (3,024 k-points) on 16 vCPUs (AMD EPYC).", "Our DFT code, r²SCAN single point (6 atoms, 640 k-points, spin-polarised): 38 s on 16 vCPUs (AMD EPYC).", "Together these used 54 vCPU-minutes."]}}